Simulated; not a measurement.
{"formula": "C26H36N2O12Zn3", "space_group": "P-1", "property": "Bader charges", "method": {"name": "r²SCAN+rVV10, with Bader's analysis of the density", "program": "our DFT code", "known_error": "In our tests on over 100 crystals, our DFT code's and VASP's mean charges of an element differed by 0.01 e in the median, and by about 0.3 e at most, in perchlorates, where our DFT code's match a calculation with all the electrons."}, "notes": ["Sites are numbered by element in the order of the structure's list, and are given only where an element's atoms differ by 0.05 e or more.", "A Bader charge is not an oxidation state: in a salt it's usually smaller, and in an alloy it also counts how the atoms share the space.", "Our own script averages the atoms' charges, and gives any maximum of the density on a bond between two like atoms of a non-metal or metalloid to those atoms.", "The remaining notes are on the crystal's structure and ground state.", "In a crystal of molecules, the gap in r²SCAN+rVV10 was typically 35 to 45% narrower than by G₀W₀ in our tests."], "caution": "The crystal's structure or ground state is in some doubt; see the notes after the results.", "structure": {"cell": {"a": 7.501, "b": 9.318, "c": 11.654, "alpha": 71.16, "beta": 75.8, "gamma": 71.25}, "sites": [["N", "2i", 0.4863, 0.1699, 0.6286], ["H", "2i", 0.0707, 0.1169, 0.3891], ["H", "2i", -0.0042, 0.2979, 0.2806], ["H", "2i", 0.1544, 0.6522, 0.0194], ["H", "2i", 0.0348, 0.5031, 0.0965], ["H", "2i", 0.1304, 0.7443, 0.3385], ["H", "2i", 0.1559, 0.5899, 0.556], ["H", "2i", 0.2111, 0.1641, 0.2403], ["H", "2i", 0.2306, 0.5026, 0.1539], ["H", "2i", 0.2205, 0.3613, 0.4286], ["H", "2i", 0.2356, 0.1645, 0.5169], ["H", "2i", 0.3062, 0.5102, 0.729], ["H", "2i", 0.2735, 0.2354, 0.0182], ["H", "2i", 0.3926, 0.384, -0.0165], ["H", "2i", 0.3787, 0.6648, 0.7467], ["H", "2i", 0.3775, 0.2059, 0.3705], ["H", "2i", 0.3671, 0.8972, 0.2251], ["H", "2i", 0.4288, 0.2774, 0.8754], ["H", "2i", 0.4495, 0.4962, 0.2963], ["Zn", "1a", 0, 0, 0], ["Zn", "2i", 0.2919, 0.066, 0.7435], ["C", "2i", 0.0255, 0.3245, 0.8078], ["C", "2i", 0.0405, 0.8978, 0.7581], ["C", "2i", 0.0674, 0.173, 0.2918], ["C", "2i", 0.1091, 0.5794, 0.1089], ["C", "2i", 0.2408, 0.7448, 0.383], ["C", "2i", 0.2543, 0.6603, 0.5042], ["C", "2i", 0.3179, 0.244, 0.4547], ["C", "2i", 0.408, 0.5812, 0.6921], ["C", "2i", 0.3951, 0.6652, 0.5601], ["C", "2i", 0.3723, 0.8289, 0.3197], ["C", "2i", 0.4056, 0.2685, -0.0271], ["C", "2i", 0.4279, 0.847, 0.9682], ["C", "2i", 0.4738, 0.249, 0.5102], ["O", "2i", -0.0165, 0.1215, 0.1282], ["O", "2i", 0.0659, 0.3845, 0.6972], ["O", "2i", 0.1018, 0.1769, 0.8582], ["O", "2i", 0.1545, -0.0277, 0.6798], ["O", "2i", 0.272, 0.8843, 0.036], ["O", "2i", 0.4586, 0.8967, 0.8518]], "relaxed_in": "r²SCAN+rVV10", "starting_structure": "a measured one from the Crystallography Open Database"}, "values": {"mean_charges_e": {"N": -1.36, "H": 0.06, "Zn": 1.38, "C": 0.45, "O": -1.27}, "charges_of_unlike_sites_e": {"H1": 0.05, "H2": 0.05, "H3": 0.07, "H4": 0.04, "H5": 0.1, "H6": 0.12, "H7": 0.07, "H8": 0.04, "H9": 0.06, "H10": 0.06, "H11": 0.04, "H12": 0.08, "H13": 0.03, "H14": 0.04, "H15": 0.04, "H16": 0.11, "H17": 0.03, "H18": 0.03, "Zn1": 1.47, "Zn2": 1.33, "C1": 1.68, "C2": 1.69, "C3": -0.05, "C4": -0.04, "C5": -0.02, "C6": -0.04, "C7": -0.03, "C8": -0.02, "C9": 0.02, "C10": 0.48, "C11": -0.05, "C12": 1.71, "C13": 0.53}, "mean_basin_volumes_Å3": {"N": 13.8, "H": 6.5, "Zn": 10.1, "C": 8.9, "O": 15.9}}, "ground_state": {"method": "r²SCAN+rVV10", "program": "our DFT code", "energy_above_hull_meV_per_atom": 108, "magnetic_order": "none"}, "notes_on_the_results": {"notes": ["The remaining notes are on the crystal's structure and ground state.", "The crystal's relaxation moved far from the starting structure.", "Its volume ends 9% smaller and its cell's b ends 8% shorter than in the measured structure from which it began. The calculation leaves out thermal and zero-point expansion."]}, "run_times": {"this_property": ["Our DFT code, r²SCAN+rVV10 single point with Bader charges (79 atoms, 60 k-points): 86 s on 16 vCPUs (Intel Xeon)."]}}